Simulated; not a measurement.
{"formula": "Tl2Pb7", "space_group": "P-31m", "property": "optical response and colour of a metal", "method": {"name": "r²SCAN", "program": "dft", "known_error": "In our tests on 21 metals, its reflectance near 633 nm missed the measured one by 4 percentage points in the median, but by 19 to 28 in copper, TiN and AuAl₂, and in an earlier test by 38 in VN."}, "notes": ["The spectrum is that of independent particles, without local fields or spin–orbit coupling. The free electrons' damping isn't calculated, but taken as 0.1 eV. The transitions between bands are smeared by 0.1 eV, and their lifetimes, which would smooth peaks and dips, are left out.", "A reflectance is a flat surface's at normal incidence, and the colour is that of its mirror reflection in daylight. They and ε are means over polarisations. The film is free-standing and has that mean ε, and the sunlight is AM1.5G. The sphere is far smaller than the wavelength, and a value for a range is a mean over photon energy. The dip is the lowest clear local minimum from 390 to 750 nm, and its place is only rough.", "The lowest plasmon is taken as the first energy at which ε₁ rises through zero with an ε₂ under 2, or under 5 if that zero is sharp. The strongest peak of energy loss can lie far higher. Over 8 eV ε₁ often grazes zero, so the plasmon can be many eV wide, and another zero could have counted. Its energy hasn't been tested against measurement."], "structure": {"cell": {"a": 6.111, "c": 8.615}, "sites": [["Tl", "2c", "1/3", "2/3", 0], ["Pb", "1a", 0, 0, 0], ["Pb", "6k", 0.3299, 0, 0.335]], "relaxed_in": "r²SCAN", "starting_structure": "a calculated one from the Alexandria database"}, "values": {"unscreened_plasma_energy_of_free_electrons_eV": 7.46, "least_unscreened_plasma_energy_over_polarisations_eV": 7.31, "polarisation_of_plasmon_and_onset": "none, as they are those of the mean ε", "lowest_plasmon_eV": 11.6, "interband_onset_eV": null, "reflectance_percent": {"450 nm": 72, "550 nm": 71, "633 nm": 69, "650 nm": 69}, "permittivity_at_633_nm": {"ε1": -14, "ε2": 26}, "dip_in_reflectance": {"wavelength_nm": 640, "reflectance_percent": 69}, "interband_ε2": {"0.5 eV": 100, "0.75 eV": 45, "1 eV": 21, "1.25 eV": 19, "1.5 eV": 27, "2 eV": 26, "3 eV": 13, "5 eV": 1.9}, "plasmonic_quality_−ε1/ε2_at_633_nm": 0.54, "colour_CIELAB": {"L*": 87, "a*": 0, "b*": -2, "C*": 2}, "sunlight_absorbed_by_an_opaque_piece_percent": 23, "daylight_through_a_10_nm_film_percent": 15, "width_of_hyperbolic_range_eV": 0.0, "absorption_of_a_small_sphere_in_water_um2_per_um3": {"400 to 700 nm": 9.4, "700 to 1350 nm": 3.2}, "mean_interband_ε2_from_800_to_2500_nm": 35}, "ground_state": {"method": "r²SCAN", "program": "dft", "energy_above_hull_meV_per_atom": 5, "magnetic_order": "none"}, "notes_on_the_results": {"notes": ["The free electrons' plasma energy is 7.46 eV (7.5 across c and 7.3 along c). With the transitions between bands, the lowest plasmon lies at 11.60 eV, where the mean ε₁ rises through zero and ε₂, with the free electrons' part, is 0.50.", "Up to 8 eV, the mean ε₂ of the transitions between bands has a local peak of 28 at 1.6 eV. It is already over 1 at 0.3 eV, the lowest energy that is looked at, so no onset is given. A clear window, in which it stays under 1 just above the plasmon, is looked for only where the plasmon lies under 5 eV.", "The absorption of a small sphere of it in water has no strong, clear peak between 0.5 and 5 eV, but rises to 106 μm² per μm³ by 5 eV. The sphere's plasmon needs ε₁ near −3.5 and a small ε₂."]}, "run_times": {"this_property": ["r²SCAN single point with independent-particle optics (9 atoms, 245 k-points, 143 bands, k·p interpolation between the k-points): 1.7 min on 4 vCPUs (Intel Xeon)."]}}